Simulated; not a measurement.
{"formula": "NbPdBi", "space_group": "I4/mmm", "property": "relaxed structure and formation energy", "method": {"name": "r²SCAN", "program": "dft", "known_error": "On compounds other than oxides and halides in our tests, it missed measured formation enthalpies by 0.06 eV per atom and volumes by 1.6% on average. Its competing phases and elements may have used any of our builds. Put on one zero, their energies agreed within 0.13 meV per atom in nine of ten, but about one magnetic run in fifty ended in another state."}, "notes": ["A learned potential took the relaxation's first steps, and DFT finished it. No distortion of lower symmetry was looked for, except any that an order of spins or orbitals brings, so the crystal may be unstable against one.", "The values with spin–orbit coupling rest on a further run, with no atom moved. All the others leave it out. In our tests on four compounds of Pb, formation energies lay 0.12 eV per atom below measured enthalpies on average without the coupling, and 0.03 below with it.", "The hull is built from a list of measured and predicted phases of these elements, in the same method. Most of those were relaxed by a learned potential and then loosely by DFT, which in a few left the potential's cell as it was.", "In our tests the cohesive energies of 22 transition metals missed by 0.4 eV per atom on average, and a compound carries its elements' errors in proportion.", "Without spin–orbit coupling, which lowers free atoms of Tl, Pb, Bi and Po, the cohesive energy is too high.", "The states at the Fermi level are averaged over about 0.1 eV.", "The formation energy is relative to bcc Nb, fcc Pd (ferromagnetic in r²SCAN, unlike the real metal; the moments lower that metal by about 10 meV per Pd atom) and rhombohedral Bi.", "Our list of phases has no other structure of this formula, so none was compared."], "caution": "Some of these results are doubtful; see the notes after them.", "values": {"formation_energy_eV_per_atom": -0.207, "energy_above_hull_meV_per_atom": 33, "cohesive_energy_eV_per_atom": 4.48, "band_gap_eV": 0.0, "states_at_fermi_level_per_eV_per_atom": 0.78, "unenhanced_sommerfeld_coefficient_mJ_per_K2_per_mol_of_atoms": 1.83, "density_g_per_cm3": 11.11, "volume_Å3_per_atom": 20.35, "magnetic_order": "none", "formation_energy_with_spin_orbit_eV_per_atom": -0.159, "band_gap_with_spin_orbit_eV": 0.0, "states_at_fermi_level_with_spin_orbit_per_eV_per_atom": 0.8, "dimensions_of_bonding": 3, "is_polar": false, "nearest_neighbours_Å": {"Nb–Pd": 2.84, "Pd–Bi": 2.93}, "neighbours": {"Nb": "4 Pd at 2.84 Å, 4 Nb at 2.90 Å and 4 Bi at 3.11 Å [cuboctahedron]", "Pd": "4 Nb at 2.84 Å and 5 Bi (4 at 2.93 and 1 at 2.95 Å)", "Bi": "5 Pd (4 at 2.93 and 1 at 2.95 Å) and 4 Nb at 3.11 Å"}, "shortest_distances_of_other_pairs_Å": {"Bi–Bi": 3.88, "Pd–Pd": 3.93}, "lowest_mixture_of_other_formulas": [{"formula": "Nb3Bi2", "space_group": "I4/mmm", "share_of_atoms": 0.357, "formation_energy_eV_per_atom": -0.067, "structure_is_from": "our own calculations"}, {"formula": "NbPd2", "space_group": "Immm", "share_of_atoms": 0.357, "formation_energy_eV_per_atom": -0.436, "structure_is_from": "the Materials Project"}, {"formula": "PdBi2", "space_group": "Fm-3m", "share_of_atoms": 0.286, "formation_energy_eV_per_atom": -0.214, "structure_is_from": "Alexandria"}], "energy_above_that_mixture_meV_per_atom": 33}, "structure": {"cell": {"a": 4.105, "c": 14.495}, "sites": [["Nb", "4c", 0, 0.5, 0], ["Pd", "4e", 0, 0, 0.1357], ["Bi", "4e", 0, 0, 0.339]], "relaxed_in": "r²SCAN", "before_relaxation": {"source": "a calculated one from the Alexandria database", "space_group": "I4/mmm", "cell": {"a": 4.134, "c": 14.602}, "sites": [["Nb", "4c", 0, 0.5, 0], ["Pd", "4e", 0, 0, 0.1349], ["Bi", "4e", 0, 0, 0.3377]]}}, "notes_on_the_results": {"notes": ["In a separate calculation of its elastic constants at 0 K, a strain lowered the structure's energy, so it came out mechanically unstable. These values are for it undistorted.", "The PdBi₂ in the mixture lies 18 meV per atom below a measured form, which is in space group C2/m (COD 9012855).", "No lower state came from starting with parallel or opposed spins."]}, "run_times": {"relaxation_and_ground_state": ["The learned potential PET-MAD, first guess at the structure, which DFT may not use (6 atoms): 17 s on 4 vCPUs (AMD EPYC).", "r²SCAN single point, 10 runs: from 7 s (6 atoms, 288 k-points, light settings) to 25 s (12 atoms, 144 k-points, spin-polarised, light settings) on 4 vCPUs (AMD EPYC), summing to 2.2 min.", "r²SCAN single point (12 atoms, 144 k-points, spin-polarised, light settings): 20 s on 16 vCPUs (AMD EPYC).", "r²SCAN relaxation (6 atoms, 400 k-points, 6 steps): 18 s on 4 vCPUs (AMD EPYC).", "r²SCAN single point with band energies (6 atoms, 400 k-points, bands at 172 k-points): 13 s on 4 vCPUs (AMD EPYC).", "r²SCAN single point with density of states (6 atoms, 147 k-points, 1,176-point k-mesh for the density of states): 9 s on 4 vCPUs (AMD EPYC).", "r²SCAN+SOC single point with density of states (6 atoms, 147 k-points, 1,176-point k-mesh for the density of states): 13 s on 16 vCPUs (AMD EPYC).", "Together these used 21 vCPU-minutes."]}}